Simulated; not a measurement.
{"formula": "CrPt8Cu2", "space_group": "C2/m", "property": "altermagnetism and spin splitting", "method": {"name": "r²SCAN", "program": "dft", "known_error": "Its classing of a given order agreed with a second analysis for all 137 antiferromagnets in our tests, so it is as sure as the calculated order and structure."}, "notes": ["The values leave out spin–orbit coupling.", "The remaining notes are on the crystal's structure and ground state.", "r²SCAN puts the magnetic metals Cr, Fe and Co too low in energy beside many of their compounds, so one that has been made can seem unstable, most of all where that element is among its competing phases.", "r²SCAN can give a metal moments that are too large, or that the real one lacks, and can choose the wrong order."], "values": {"is_altermagnet": false, "largest_spin_moment_within_a_sphere_μB": 3.03}, "structure": {"cell": {"a": 13.92, "b": 3.88, "c": 6.159, "beta": 106.06}, "sites": [["Cr", "2a", 0, 0, 0], ["Pt", "4i", 0.0949, 0, 0.4467], ["Pt", "4i", 0.1818, 0, 0.9158], ["Pt", "4i", 0.3631, 0, 0.8148], ["Pt", "4i", 0.4515, 0, 0.275], ["Cu", "4i", 0.2732, 0, 0.3674]], "relaxed_in": "r²SCAN", "starting_structure": "a calculated one from the Alexandria database"}, "ground_state": {"method": "r²SCAN", "program": "dft", "energy_above_hull_meV_per_atom": 35, "magnetic_order": "antiferromagnetic"}, "notes_on_the_results": {"notes": ["In the calculated order, spins are opposed in all of the Cr–Cr pairs at 3.88 Å. The real crystal's pattern can be another.", "It isn't an altermagnet, since a translation takes one spin's atoms to the other's, which makes the two spins' bands the same at every k-point. None of the orders that were searched is one."]}}